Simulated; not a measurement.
{"formula": "KCuThSeS2", "space_group": "Cmcm", "property": "relaxed structure and formation energy", "method": {"name": "r²SCAN+rVV10", "program": "our DFT code"}, "notes": ["A learned potential took the relaxation's first steps, and DFT finished it. No distortion of lower symmetry was looked for, except any that an order of spins or orbitals brings, so the crystal may be unstable against one.", "The values with spin–orbit coupling rest on a further run, with no atom moved. All the others leave it out. In our tests on ThN and ThTe, the coupling raised the formation energy by 0.01 eV per atom in our DFT code, but by 0.06 and 0.03 in VASP.", "The hull is built from a list of measured and predicted phases of these elements, in the same method. Most of those were relaxed by a learned potential and then loosely by DFT, which in a few left the potential's cell as it was.", "In our tests the cohesive energies of 22 transition metals missed by 0.4 eV per atom on average, and a compound carries its elements' errors in proportion.", "In our tests the cohesive energies of Th to Cm missed by up to 1 eV per atom.", "Our list of phases has no other structure of this formula, so none was compared.", "Thorium has no stable isotope, so this crystal is radioactive.", "r²SCAN+rVV10 puts Cu's and Ag's filled d levels too high, so such a compound's gap is typically 0.6 to 1.1 eV too narrow, and can close."], "structure": {"cell": {"a": 4.097, "b": 14.015, "c": 10.794}, "sites": [["K", "4c", 0, 0.2436, 0.25], ["Cu", "4c", 0, 0.5289, 0.25], ["Th", "4a", 0, 0, 0], ["Se", "4c", 0, 0.9236, 0.25], ["S", "8f", 0, 0.378, 0.5738]], "relaxed_in": "r²SCAN+rVV10", "before_relaxation": {"source": "a calculated one from the Open Quantum Materials Database", "space_group": "Cmcm", "cell": {"a": 4.114, "b": 14.309, "c": 10.849}, "sites": [["K", "4c", 0, 0.2434, 0.25], ["Cu", "4c", 0, 0.5289, 0.25], ["Th", "4a", 0, 0, 0], ["Se", "4c", 0, 0.9235, 0.25], ["S", "8f", 0, 0.3796, 0.5725]]}}, "values": {"formation_energy_eV_per_atom": -1.628, "energy_above_hull_meV_per_atom": 5, "cohesive_energy_eV_per_atom": 5.0, "band_gap_eV": 2.11, "gap_is_direct": true, "least_direct_gap_eV": 2.11, "density_g_per_cm3": 5.12, "volume_Å3_per_atom": 25.82, "magnetic_order": "none", "formation_energy_with_spin_orbit_eV_per_atom": -1.626, "band_gap_with_spin_orbit_eV": 2.1, "least_direct_gap_with_spin_orbit_eV": 2.11, "dimensions_of_bonding": 3, "is_polar": false, "nearest_neighbours_Å": {"Cu–S": 2.31, "Cu–Se": 2.52, "Th–S": 2.78, "K–Se": 3.25}, "neighbours": {"K": "2 Se at 3.25 Å, 6 S (4 at 3.27 and 2 at 3.97 Å) and 2 Cu at 3.64 Å", "Cu": "2 S at 2.31 Å, 2 Se at 2.52 Å and 4 Th at 3.41 Å [CuS₂Se₂ tetrahedron]", "Th": "4 S at 2.78 Å, 2 Se at 2.90 Å and 4 Cu at 3.41 Å [ThS₄Se₂ octahedron, angles 85 to 95°]", "Se": "2 Cu at 2.52 Å (108° apart), 2 Th at 2.90 Å and 2 K at 3.25 Å", "S": "1 Cu at 2.31 Å, 2 Th at 2.78 Å and 3 K (2 at 3.27 and 1 at 3.97 Å)"}, "lowest_mixture_of_other_formulas": [{"formula": "KCuThS3", "space_group": "Cmcm", "share_of_atoms": 0.667, "formation_energy_eV_per_atom": -1.685, "structure_is_from": "the Materials Project"}, {"formula": "KCuThSe3", "space_group": "Cmcm", "share_of_atoms": 0.333, "formation_energy_eV_per_atom": -1.53, "structure_is_by_analogy": true}], "energy_above_that_mixture_meV_per_atom": 5}, "notes_on_the_results": {"notes": ["Through its 2 Se and 2 S, Cu shares edges with 4 Th, and corners with 2 Cu (Cu–Se–Cu 108°). Through its 2 Se and 4 S, Th shares edges with 4 Cu and 2 Th, and corners with 2 Th (Th–Se–Th 137°). That count leaves out K.", "The formation energy is relative to bcc K, fcc Cu, fcc Th, trigonal Se and orthorhombic S₈.", "No moments survive from a start with parallel spins.", "The band gap is direct, at the zone-boundary point k = (0, 1, 0). The valence bands are as high at Γ, to within 0.01 eV. Here k is in the reciprocal axes of the conventional cell."], "on_the_method": {"known_error": "On compounds with a large volume per atom in our tests, it missed measured formation enthalpies by 0.06 eV per atom and volumes by 1.7% on average. Its competing phases and elements may have used any of our builds. Put on one zero, their energies agreed within 0.13 meV per atom in nine of ten, but about one magnetic run in fifty ended in another state."}}, "run_times": {"relaxation_and_ground_state": ["The learned potential PET-MAD, first guess at the structure, which DFT may not use (12 atoms): 14 s on 4 vCPUs (AMD EPYC).", "Our DFT code, r²SCAN+rVV10 single point, 3 runs (12 atoms): from 16 s (24 k-points) to 32 s (48 k-points, spin-polarised) on 4 vCPUs (Intel Xeon), summing to 72 s.", "Our DFT code, r²SCAN+rVV10 relaxation (12 atoms, 48 k-points, 7 steps): 18 s on 16 vCPUs (Intel Xeon).", "Our DFT code, r²SCAN+rVV10 single point with band energies (12 atoms, 48 k-points, bands at 52 k-points): 12 s on 16 vCPUs (Intel Xeon).", "Our DFT code, r²SCAN+rVV10 single point with band energies (12 atoms, 48 k-points, bands at 8 k-points): 21 s on 4 vCPUs (Intel Xeon).", "Our DFT code, r²SCAN+rVV10+SOC single point with band energies (12 atoms, 24 k-points, bands at 8 k-points): 22 s on 16 vCPUs (Intel Xeon).", "Together these used 21 vCPU-minutes."]}}